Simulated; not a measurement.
{"formula": "HoGaO3", "space_group": "Pnma", "property": "electronic permittivity and Born charges", "method": {"name": "HSE06 perturbation theory, with the ions held, on the structure from r²SCAN", "program": "our DFT code", "known_error": "In our tests of HSE06 on 19 crystals without moments, the electronic permittivity was typically 2% from the measured one, and at worst 35% too low, but no tested crystal had 4f in the core."}, "notes": ["The indices and the reflectance, at normal incidence, hold well below the gap and above the vibrations, and the polarisability is by Clausius and Mossotti's relation. A single permittivity is a mean over directions, and the single index and the reflectance follow from the mean electronic permittivity. The principal indices are listed lowest first, and the birefringence is their spread.", "Tensors have x along a and y in the plane of a and b, and a Born tensor is that of the atom at its site's listed position, with a row for each direction of the field. An element's sites are numbered in the structure's order.", "The structure's stability wasn't tested in HSE06.", "The remaining notes are on the crystal's structure and ground state.", "Ho is calculated as trivalent, with its 4f electrons held in the core, so their moment and levels are left out. Its PAW file is pslibrary's, regenerated with an added f projector that was set by agreement with VASP.", "The gap in r²SCAN is usually too narrow, but the 4f levels that are left out, above all Pr's and Tb's, can really lie inside a wide gap, and make the real one narrower still."], "caution": "Some of these results are doubtful; see the notes after them.", "values": {"electronic_permittivity": 4.01, "refractive_index": 2.0, "principal_refractive_indices": [1.983, 2.011, 2.011], "birefringence": 0.029, "reflectance_below_the_gap": 0.111, "electronic_polarisability_Å3_per_formula_unit": 6.48, "electronic_permittivity_tensor": [[4.04, 0, 0], [0, 3.93, 0], [0, 0, 4.04]], "born_charges_e": [{"site": "Ho", "mean": 3.8, "tensor": [[3.89, 0, 0.07], [0, 3.6, 0], [0.19, 0, 3.93]]}, {"site": "Ga", "mean": 3.32, "tensor": [[3.39, -0.08, 0.09], [-0.04, 3.31, 0], [0.14, 0.11, 3.28]]}, {"site": "O1", "mean": -2.38, "tensor": [[-2.12, 0, -0.37], [0, -2.55, 0], [-0.36, 0, -2.48]]}, {"site": "O2", "mean": -2.37, "tensor": [[-2.58, 0.12, 0.15], [0.14, -2.18, -0.1], [0.14, -0.13, -2.37]]}]}, "structure": {"cell": {"a": 5.524, "b": 7.515, "c": 5.221}, "sites": [["Ho", "4c", 0.0694, 0.25, 0.4807], ["Ga", "4a", 0, 0, 0], ["O", "4c", 0.4635, 0.25, 0.6096], ["O", "8d", 0.1958, 0.556, 0.6939]], "relaxed_in": "r²SCAN", "starting_structure": "a calculated one from the Materials Project"}, "ground_state": {"method": "r²SCAN", "program": "our DFT code", "energy_above_hull_meV_per_atom": 27, "magnetic_order_without_4f_moments": "none"}, "notes_on_the_results": {"notes": ["The field's k-mesh was a little too coarse. So HSE06's response is corrected by two thirds of the change that r²SCAN shows from that mesh to a converged one, since HSE06's electronic permittivity changed by about that share in our tests. Uncorrected, the mean electronic permittivity is 4.00.", "The remaining notes are on the crystal's structure and ground state.", "Learned potentials relaxed some other structures of this formula and put them higher, and DFT didn't calculate them, so one may still be lower."]}, "run_times": {"this_property": ["Our DFT code, HSE06 single point (20 atoms, 18 k-points): 42 s on 16 vCPUs (Intel Xeon).", "Our DFT code, HSE06 DFPT permittivity and Born charges with their ground state (20 atoms, 18 k-points): 10 min on 16 vCPUs (Intel Xeon).", "Our DFT code, r²SCAN DFPT permittivity and Born charges with their ground state, 2 runs (20 atoms): 55 s (18 k-points) and 2.0 min (54 k-points, 96-point k-mesh for the field's response in a reduced basis) on 16 vCPUs.", "Together these used 3.8 vCPU-hours."]}}